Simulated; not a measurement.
{"formula": "GaRhF6", "space_group": "C2/m", "property": "relaxed structure and formation energy", "method": {"name": "r²SCAN+rVV10", "program": "dft", "known_error": "On layered crystals in our tests, it missed measured formation enthalpies by 0.08 eV per atom and volumes by 1.9% on average; but in 131 F-rich crystals, r²SCAN+rVV10, mostly without a U, made every volume smaller than the measured one, by 6% on average. Its competing phases and elements may have used any of our builds. Put on one zero, their energies agreed within 0.13 meV per atom in nine of ten, but about one magnetic run in fifty ended in another state."}, "notes": ["A learned potential took the relaxation's first steps, and DFT finished it. No distortion of lower symmetry was looked for, except any that an order of spins or orbitals brings, so the crystal may be unstable against one.", "The hull is built from a list of measured and predicted phases of these elements, in the same method. Most of those were relaxed by a learned potential and then loosely by DFT, which in a few left the potential's cell as it was.", "In our tests the cohesive energies of 22 transition metals missed by 0.4 eV per atom on average, and a compound carries its elements' errors in proportion.", "A label such as F1 counts that element's sites, in the structure's order.", "The formation energy is relative to α-Ga, fcc Rh and F₂ molecules.", "Our list of phases has no other structure of this formula, so none was compared.", "In our tests on compounds of Rh, Ir, Pd, Pt or Au with oxygen or a halogen, the gap in r²SCAN+rVV10 was typically 30 to 50% narrower than HSE06's, which may itself be too wide."], "structure": {"cell": {"a": 4.878, "b": 8.203, "c": 4.873, "beta": 104.24}, "sites": [["Ga", "2a", 0, 0, 0], ["Rh", "2d", 0, 0.5, 0.5], ["F", "4i", 0.2472, 0, 0.7594], ["F", "8j", 0.2392, 0.1514, 0.2431]], "relaxed_in": "r²SCAN+rVV10", "before_relaxation": {"source": "a calculated one from the Alexandria database", "space_group": "C2/m", "cell": {"a": 4.97, "b": 8.86, "c": 4.969, "beta": 104.23}, "sites": [["Ga", "2a", 0, 0, 0], ["Rh", "2d", 0, 0.5, 0.5], ["F", "4i", 0.2452, 0, 0.7568], ["F", "8j", 0.241, 0.1421, 0.2421]]}}, "values": {"formation_energy_eV_per_atom": -2.302, "energy_above_hull_meV_per_atom": 87, "cohesive_energy_eV_per_atom": 4.07, "band_gap_eV": 2.23, "gap_is_direct": false, "least_direct_gap_eV": 2.34, "density_g_per_cm3": 5.04, "volume_Å3_per_atom": 11.81, "magnetic_order": "none", "dimensions_of_bonding": 2, "is_polar": false, "nearest_neighbours_Å": {"Ga–F": 1.88, "Rh–F": 1.97}, "neighbours": {"Ga": "6 F (2 at 1.88 and 4 at 1.90 Å) [GaF₆ octahedron, angles 81 to 99°]", "Rh": "6 F (2 at 1.97 and 4 at 1.99 Å) [RhF₆ octahedron, angles 77 to 103°]", "F1": "1 Ga at 1.88 Å and 1 Rh at 1.97 Å (Ga–F–Rh 179°)", "F2": "1 Ga at 1.90 Å and 1 Rh at 1.99 Å (Ga–F–Rh 101°)"}, "shortest_distances_of_other_pairs_Å": {"Ga–Rh": 2.99}, "lowest_mixture_of_other_formulas": [{"formula": "GaF3", "space_group": "R-3c", "share_of_atoms": 0.5, "formation_energy_eV_per_atom": -2.944, "structure_is_from": "the Materials Project"}, {"formula": "RhF3", "space_group": "R-3c", "share_of_atoms": 0.5, "formation_energy_eV_per_atom": -1.832, "structure_is_from": "the Materials Project"}], "energy_above_that_mixture_meV_per_atom": 87}, "notes_on_the_results": {"notes": ["Through its 6 F, Ga shares edges with 2 Rh, and corners with 2 Rh. Through its 6 F, Rh shares edges with 2 Ga, and corners with 2 Ga.", "The strongest bonds, judged by their lengths, form layers, and the shortest contact between those is F–F at 2.86 Å.", "No moments survive from a start with parallel spins.", "The band gap is indirect, from Γ to a point near k = (0.47, 0.01, −0.46). The least direct gap lies at a point near k = (0.46, 0.07, −0.48). Here k is in the reciprocal axes of the conventional cell."]}, "run_times": {"relaxation_and_ground_state": ["The learned potential PET-MAD, first guess at the structure, which DFT may not use (8 atoms): 12 s on 4 vCPUs (AMD EPYC).", "r²SCAN+rVV10 single point (8 atoms, 96 k-points, spin-polarised): 9 s on 4 vCPUs (AMD EPYC).", "r²SCAN+rVV10 relaxation (8 atoms, 96 k-points, 8 steps): 12 s on 4 vCPUs (AMD EPYC).", "r²SCAN+rVV10 relaxation (8 atoms, 432 k-points, 2 steps): 10 s on 16 vCPUs (AMD EPYC).", "r²SCAN+rVV10 single point with band energies (8 atoms, 96 k-points, bands at 194 k-points): 10 s on 16 vCPUs (AMD EPYC).", "r²SCAN+rVV10 single point with band energies, 2 runs (8 atoms, 96 k-points): 7 s (bands at 45 k-points) and 8 s (bands at 15 k-points) on 4 vCPUs (AMD EPYC).", "Together these used 8.5 vCPU-minutes."]}}